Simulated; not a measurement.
{"formula": "MgCdSeS", "space_group": "P3m1", "property": "electric field gradients and quadrupole couplings", "method": {"name": "r²SCAN+rVV10", "program": "dft", "known_error": "In our tests on 74 crystals, 83 quadrupole couplings of various elements lay typically 10% from the measured ones, and within 25% four times in five, though small ones can be far off."}, "notes": ["The gradients are for atoms at rest. Vzz is the tensor's principal value of largest size. A coupling is the size of eQVzz/h, for the isotope's tabulated quadrupole moment Q (Stone, IAEA, INDC(NDS)-0833, 2021).", "The remaining notes are on the crystal's structure and ground state.", "The gap in r²SCAN+rVV10 is typically 20 to 30% too narrow, by our tests."], "values": {"sites": {"Mg": {"Vzz_1e21_V_per_m2": 0.45, "asymmetry": 0.0, "Vzz_axis": "along c (towards a neighbouring Se)", "isotope": "25Mg", "quadrupole_coupling_size_MHz": 2.15, "highest_NQR_line_MHz": 0.645}, "Cd": {"Vzz_1e21_V_per_m2": -1.16, "asymmetry": 0.0}, "Se": {"Vzz_1e21_V_per_m2": -1.88, "asymmetry": 0.0}, "S": {"Vzz_1e21_V_per_m2": 2.22, "asymmetry": 0.0, "isotope": "33S", "quadrupole_coupling_size_MHz": 3.72, "highest_NQR_line_MHz": 1.86}}}, "structure": {"cell": {"a": 4.158, "c": 6.79}, "sites": [["Mg", "1a", 0, 0, 0], ["Cd", "1b", "1/3", "2/3", 0.4708], ["Se", "1a", 0, 0, 0.6208], ["S", "1b", "1/3", "2/3", 0.0972]], "relaxed_in": "r²SCAN+rVV10", "starting_structure": "a calculated one from the Open Quantum Materials Database"}, "ground_state": {"method": "r²SCAN+rVV10", "program": "dft", "energy_above_hull_meV_per_atom": 64, "magnetic_order": "none"}, "run_times": {"this_property": ["r²SCAN+rVV10 single point with electric field gradients (4 atoms, 450 k-points): 7 s on 4 vCPUs (AMD EPYC)."]}}